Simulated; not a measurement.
{"formula": "Cs2NpV3F12", "space_group": "C2/m", "property": "magnetic ground state among collinear orders", "method": {"name": "r²SCAN+U (U = 1 eV on Np and 1 eV on V)", "program": "dft", "known_error": "On oxides and halides with a U in our tests, it told rightly whether a magnet has a net moment or is an antiferromagnet in 158 of 184, missed measured ordered moments by 0.3 μB on average, and gave an order to 10 of 11 that really have none."}, "notes": ["The moments are spins alone, and a site's is that within a sphere whose radius is about 0.4 of its atom's shortest bond.", "A label such as V2 counts that element's sites, in the structure's order.", "The values with spin–orbit coupling rest on a further run, with no atom moved and the spins started along c. All the others leave it out. A small change in an actinide's spin doesn't show that the coupling matters little.", "The polarisation is averaged over about 0.1 eV.", "The moments on neptunium are the spins alone, without the orbital moment, which opposes the spin and is usually as large or larger. The real moments on neptunium, and their order, may be quite different, or they may vanish.", "With a U, an order of the d orbitals can distort a crystal far more than it really does."], "caution": "Some of these results are doubtful; see the notes after them.", "structure": {"cell": {"a": 12.858, "b": 7.419, "c": 7.762, "beta": 125.28}, "sites": [["Cs", "4i", 0.3968, 0, 0.6384], ["Np", "2a", 0, 0, 0], ["V", "2c", 0, 0, 0.5], ["V", "4e", 0.25, 0.25, 0], ["F", "4i", 0.0969, 0, 0.3607], ["F", "4i", 0.2334, 0, 0.0917], ["F", "8j", 0.1059, 0.28, 0.0275], ["F", "8j", 0.1198, 0.1965, 0.6937]], "relaxed_in": "r²SCAN+U (U = 1 eV on Np and 1 eV on V)", "starting_structure": "a calculated one from the Alexandria database"}, "values": {"magnetic_order": "ferromagnetic", "kind_of_order_is_decided_in_this_method": false, "net_moment_μB_per_formula_unit": 12.0, "magnetisation_T": 0.46, "site_moments_μB": {"Np": 3.46, "V2": 2.0, "V1": 2.07}, "spin_polarisation_at_fermi_level_percent": 100, "whole_band_gap_of_the_insulating_spin_eV": 7.61, "with_spin_orbit": {"sizes_of_spin_moments_μB": {"Np": 3.33, "V": 2.02}, "net_spin_moment_μB_per_formula_unit": 11.88}, "without_it_on_the_same_k_points": {"sizes_of_spin_moments_μB": {"Np": 3.46, "V": 2.02}, "net_spin_moment_μB_per_formula_unit": 12.0}, "list_of_orders": [{"order": "parallel spins", "energy_meV_per_magnetic_atom": 0}, {"order": "spins opposed in none of the V2–V2 pairs at 3.71 Å, half of the Np–V2 pairs at 3.71 Å, none of the V1–V2 pairs at 3.80 Å and half of the Np–V1 pairs at 3.88 Å", "energy_meV_per_magnetic_atom": 1.8}, {"order": "Np opposed to V (spins opposed in none of the V2–V2 pairs at 3.71 Å, all of the Np–V2 pairs at 3.71 Å, none of the V1–V2 pairs at 3.80 Å and all of the Np–V1 pairs at 3.88 Å)", "energy_meV_per_magnetic_atom": 2.8}, {"order": "spins opposed in none of the V2–V2 pairs at 3.71 Å, none of the Np–V2 pairs at 3.71 Å, all of the V1–V2 pairs at 3.80 Å and all of the Np–V1 pairs at 3.88 Å", "energy_meV_per_magnetic_atom": 41}]}, "ground_state": {"method": "r²SCAN+U", "program": "dft", "energy_above_hull_meV_per_atom": 47}, "notes_on_the_results": {"notes": ["By their coarse meshes of k-points, the list's energies can be several meV off.", "The crystal's relaxation moved far from the starting structure.", "The crystal's relaxation began in space group R-3m with 18 atoms in the primitive cell, and didn't keep that symmetry.", "The magnetic order is undecided, since the lowest states are too close to rank with confidence. One of them has opposed spins and no net moment, and the values are for another. The pairs that F bridges at over 140° are V–F–V at 3.80 Å (141°).", "This is the lowest state found from 15 collinear starts. The list's distances and energies, per Np or V atom, are from rougher runs with fewer k-points, on the structure relaxed from parallel spins. With the full k-points, and relaxed only where that promised a gain, the best other state lies 1.7 meV per Np or V atom higher. The list leaves out further states, from +8.0 up.", "The electrons with a U may settle in several states, and this is the lowest that a search found in this cell. The orbitals with a U have less symmetry than the starting structure, and the atoms were free to follow.", "The ground state's Fermi level lies about 0.1 eV below a gap of about 1.9 eV, with 1 hole between them for every 18 atoms. It is a half-metal, with its gap in the minority spin.", "The crystal comes out as a metal with its U, which suits insulators: a U favours moments, and an order of charges or orbitals that would open a gap can be missed."]}}